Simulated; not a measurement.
{"formula": "Rb4NaCr3Br12", "space_group": "Im-3m", "property": "Bader charges", "method": {"name": "r²SCAN+U+rVV10 (U = 1 eV on Cr), with Bader's analysis of the density", "program": "our DFT code", "known_error": "In our tests on over 100 crystals, our DFT code's and VASP's mean charges of an element differed by 0.01 e in the median, and by about 0.3 e at most, in perchlorates, where our DFT code's match a calculation with all the electrons."}, "notes": ["A Bader charge is not an oxidation state: in a salt it's usually smaller, and in an alloy it also counts how the atoms share the space.", "Our own script averages the atoms' charges, and gives any maximum of the density on a bond between two like atoms of a non-metal or metalloid to those atoms.", "Electrons between the atoms, as in an electride, count as an atom's unless the density has a maximum there.", "The remaining notes are on the crystal's structure and ground state.", "r²SCAN+U+rVV10 can choose the wrong magnetic order, or give one to a crystal that really has none."], "caution": "The crystal's structure or ground state is in some doubt; see the notes after the results.", "values": {"mean_charges_e": {"Rb": 0.87, "Na": 0.87, "Cr": 1.37, "Br": -0.7}, "mean_basin_volumes_Å3": {"Rb": 29.0, "Na": 8.6, "Cr": 11.3, "Br": 36.0}}, "structure": {"cell": {"a": 10.572}, "sites": [["Rb", "8c", 0.25, 0.25, 0.25], ["Na", "2a", 0, 0, 0], ["Cr", "6b", 0, 0.5, 0.5], ["Br", "12d", 0.25, 0, 0.5], ["Br", "12e", 0.2644, 0, 0]], "relaxed_in": "r²SCAN+U+rVV10 (U = 1 eV on Cr)", "starting_structure": "a calculated one from the Alexandria database"}, "ground_state": {"method": "r²SCAN+U+rVV10", "program": "our DFT code", "energy_above_hull_meV_per_atom": 10, "magnetic_order": "ferromagnetic"}, "notes_on_the_results": {"notes": ["The remaining notes are on the crystal's structure and ground state.", "The Cr ions lie on a symmetry axis and, by a rough count from the net moment, may have their d level partly filled, and no run started from a Jahn–Teller distortion that alternates from ion to ion. So r²SCAN+U+rVV10 could have missed a gap that needs such a distortion, or an order of the orbitals or charges.", "The crystal comes out as a metal with its U, which suits insulators: a U favours moments, and an order of charges or orbitals that would open a gap can be missed."]}, "run_times": {"this_property": ["Our DFT code, r²SCAN+U+rVV10 single point with Bader charges (20 atoms, 256 k-points, spin-polarised): 41 s on 16 vCPUs (Intel Xeon)."]}}